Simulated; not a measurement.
{"formula": "BaMgSe2", "space_group": "Cmcm", "property": "electronic permittivity and Born charges", "method": {"name": "HSE06 perturbation theory, with the ions held, on the structure from r²SCAN+rVV10", "program": "dft", "known_error": "In our tests of HSE06 on 19 crystals without moments, the electronic permittivity was typically 2% from the measured one, and at worst 35% too low."}, "notes": ["The indices and the reflectance, at normal incidence, hold well below the gap and above the vibrations, and the polarisability is by Clausius and Mossotti's relation. A single permittivity is a mean over directions, and the single index and the reflectance follow from the mean electronic permittivity. The principal indices are listed lowest first, and the birefringence is their spread.", "Tensors have x along a and y in the plane of a and b, and a Born tensor is that of the atom at its site's listed position, with a row for each direction of the field. An element's sites are numbered in the structure's order.", "The remaining notes are on the crystal's structure and ground state.", "The gap in r²SCAN+rVV10 is typically 20 to 30% too narrow, by our tests."], "caution": "Some of these results are doubtful; see the notes after them.", "values": {"electronic_permittivity": 4.87, "refractive_index": 2.21, "principal_refractive_indices": [2.191, 2.209, 2.219], "birefringence": 0.028, "reflectance_below_the_gap": 0.142, "electronic_polarisability_Å3_per_formula_unit": 15.8, "electronic_permittivity_tensor": [[4.92, 0, 0], [0, 4.88, 0], [0, 0, 4.8]], "born_charges_e": [{"site": "Ba", "mean": 2.64, "tensor": [[2.75, 0, 0], [0, 2.72, 0], [0, 0, 2.46]]}, {"site": "Mg", "mean": 1.96, "tensor": [[2.0, 0, 0], [0, 2.05, 0], [0, 0, 1.84]]}, {"site": "Se1", "mean": -2.3, "tensor": [[-1.96, 0, 0], [0, -2.34, -0.13], [0, -0.24, -2.59]]}, {"site": "Se2", "mean": -2.31, "tensor": [[-2.78, 0, 0], [0, -2.43, 0], [0, 0, -1.71]]}]}, "structure": {"cell": {"a": 4.306, "b": 14.663, "c": 7.44}, "sites": [["Ba", "4c", 0, 0.3818, 0.25], ["Mg", "4c", 0, 0.1177, 0.25], ["Se", "4a", 0, 0, 0], ["Se", "4c", 0, 0.7117, 0.25]], "relaxed_in": "r²SCAN+rVV10", "starting_structure": "a calculated one, made by putting other elements into a structure from the Materials Project or the Crystallography Open Database and relaxing it with the learned potential PET-OMat"}, "ground_state": {"method": "r²SCAN+rVV10", "program": "dft", "energy_above_hull_meV_per_atom": 28, "magnetic_order": "none"}, "notes_on_the_results": {"notes": ["The structure's stability wasn't tested in HSE06. In r²SCAN+rVV10 a vibration at Γ is imaginary, at 34i cm⁻¹."]}, "run_times": {"this_property": ["HSE06 single point (8 atoms, 24 k-points): 9 s on 16 vCPUs (AMD EPYC).", "HSE06 DFPT permittivity and Born charges with their ground state (8 atoms, 24 k-points, further k-points of its own for the field's response): 80 s on 16 vCPUs (AMD EPYC).", "Together these used 24 vCPU-minutes."]}}